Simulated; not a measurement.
{"formula": "K4InPu3O12", "space_group": "P-1", "property": "relaxed structure and formation energy", "method": {"name": "r²SCAN+U (U = 1 eV on Pu)", "program": "dft", "known_error": "On 18 oxides and halides of Np and Pu in our tests, each left out of the fit of its elements' energies, it missed measured formation enthalpies by 0.04 eV per atom on average, but, partly against estimated enthalpies, it put some halides 0.05 to 0.27 too low."}, "notes": ["A learned potential took the relaxation's first steps, and DFT finished it. No distortion of lower symmetry was looked for, except any that an order of spins or orbitals brings, so the crystal may be unstable against one.", "The values with spin–orbit coupling rest on a further run, with no atom moved and the spins started along c. All the others leave it out.", "The hull is built from a list of measured and predicted phases of these elements, in the same method. Most of those were relaxed by a learned potential and then loosely by DFT, which in a few left the potential's cell as it was.", "The energies of the metals with a U, and of O₂, F₂ and Cl₂, each have a shift that is fitted to measured formation enthalpies.", "The density takes Pu's mass number as 244.", "A label such as K1 counts that element's sites, in the structure's order.", "The crystal's structure is within 0.1 Å of space group C2/m.", "The formation energy is relative to bcc K, tetragonal In, Pu's fitted energy and O₂'s fitted energy.", "Our list of phases has no other structure of this formula, so none was compared.", "The moments on plutonium are the spins alone, without the orbital moment, which opposes the spin and is usually as large or larger. The real moments on plutonium, and their order, may be quite different, or they may vanish.", "Plutonium has no stable isotope, so this crystal is radioactive.", "The formation energy isn't corrected for spin–orbit coupling.", "In our tests on NpO₂ and PuO₂, the gap in r²SCAN+U was 0.9 to 1.4 eV too narrow (against the measured gaps in McCleskey et al., J. Appl. Phys. 113, 013515, 2013).", "With spin–orbit coupling a gap in r²SCAN+U is usually too narrow, so it needn't be nearer the real one than the gap without.", "r²SCAN+U can choose the wrong magnetic order, or give one to a crystal that really has none.", "With a U, an order of the f orbitals can distort a crystal far more than it really does."], "caution": "Some of these results are doubtful; see the notes after them.", "structure": {"cell": {"a": 7.298, "b": 7.317, "c": 7.318, "alpha": 109.36, "beta": 109.61, "gamma": 109.33}, "sites": [["K", "1a", 0, 0, 0], ["K", "1e", 0.5, 0.5, 0], ["K", "1f", 0.5, 0, 0.5], ["K", "1g", 0, 0.5, 0.5], ["In", "1b", 0, 0, 0.5], ["Pu", "1c", 0, 0.5, 0], ["Pu", "1d", 0.5, 0, 0], ["Pu", "1h", 0.5, 0.5, 0.5], ["O", "2i", 0.0008, 0.7326, 0.236], ["O", "2i", 0.2454, 0.7575, 0.9898], ["O", "2i", 0.251, 0.5106, 0.2401], ["O", "2i", 0.2573, 0.2634, 0.4906], ["O", "2i", 0.2614, 0.0107, 0.7529], ["O", "2i", 0.4997, 0.2634, 0.2646]], "relaxed_in": "r²SCAN+U (U = 1 eV on Pu)", "before_relaxation": {"source": "a calculated one from the Alexandria database", "space_group": "Im-3m", "cell": {"a": 8.501}, "sites": [["K", "8c", 0.25, 0.25, 0.25], ["In", "2a", 0, 0, 0], ["Pu", "6b", 0, 0.5, 0.5], ["O", "12d", 0.25, 0, 0.5], ["O", "12e", 0.2619, 0, 0]]}}, "values": {"formation_energy_eV_per_atom": -2.466, "energy_above_hull_meV_per_atom": 51, "band_gap_eV": 1.22, "density_g_per_cm3": 6.59, "volume_Å3_per_atom": 15.06, "magnetic_order": "antiferromagnetic", "kind_of_order_is_decided_in_this_method": false, "net_moment_μB_per_formula_unit": 0.0, "band_gap_with_spin_orbit_eV": 0.96, "dimensions_of_bonding": 3, "is_polar": false, "nearest_neighbours_Å": {"Pu–O": 1.98, "In–O": 2.12, "K–O": 2.91}, "neighbours": {"K1, K2, K3 and K4": "12 O at 2.91 to 3.06 Å [KO₁₂ cuboctahedron]", "In": "6 O (2 at 2.12, 2 at 2.24 and 2 at 2.25 Å) [InO₆ octahedron]", "Pu1 and Pu3": "6 O at 1.98 to 2.19 Å [PuO₆ octahedron, uneven bonds]", "Pu2": "6 O (2 at 2.06, 2 at 2.09 and 2 at 2.24 Å) [PuO₆ octahedron]", "O1, O4 and O5": "1 Pu at 1.98 to 2.09 Å, 1 In at 2.12 to 2.25 Å and 4 K at 2.93 to 3.06 Å", "O2 and O3": "2 Pu at 2.03 to 2.19 Å (175° apart) and 4 K at 2.91 to 3.06 Å", "O6": "2 Pu at 2.00 and 2.24 Å (180° apart) and 4 K (2 at 2.98, 1 at 2.99 and 1 at 3.00 Å)"}, "shortest_distances_of_other_pairs_Å": {"K–In": 3.65, "K–Pu": 3.65}, "lowest_mixture_of_other_formulas": [{"formula": "K2PuO4", "space_group": "I4/mmm", "share_of_atoms": 0.525, "formation_energy_eV_per_atom": -2.456, "structure_is_from": "the Materials Project"}, {"formula": "K2Pu2O7", "space_group": "P-1", "share_of_atoms": 0.275, "formation_energy_eV_per_atom": -2.598, "structure_is_by_analogy": true}, {"formula": "In2O3", "space_group": "Ia-3", "share_of_atoms": 0.125, "formation_energy_eV_per_atom": -1.94, "structure_is_from": "the Materials Project"}, {"formula": "PuO2", "space_group": "Fm-3m", "share_of_atoms": 0.075, "formation_energy_eV_per_atom": -3.613, "structure_is_from": "the Materials Project"}], "energy_above_that_mixture_meV_per_atom": 51}, "notes_on_the_results": {"notes": ["The crystal's relaxation began in space group Im-3m with 20 atoms in the primitive cell, and didn't keep that symmetry.", "Through its 6 O, In shares corners with 6 Pu. Through its 6 O, each Pu shares corners with 2 In and 4 Pu (Pu–O–Pu 175 to 180°). That count leaves out K.", "The magnetic order is undecided, since the lowest states are too close to rank with confidence.", "The gap depends on the order: in r²SCAN+U and on the same k-points, another state, with a net moment of 1.0 μB per formula unit, has a gap that is 0.07 eV narrower.", "Occupations of the f shells' natural orbitals, out of 1 for each spin, with U = 1 eV on Pu: Pu1, majority 0.99, 0.98, 0.52, 0.42, 0.27, 0.26, 0.21 and minority 0.30, 0.28, 0.22, 0.16, 0.14, 0.09, 0.00; Pu2, majority 0.99, 0.98 × 2, 0.37, 0.34, 0.22, 0.12 and minority 0.23, 0.20, 0.14, 0.11, 0.07, 0.06, 0.00; Pu3, majority 0.99, 0.98, 0.52, 0.46, 0.26, 0.23, 0.20 and minority 0.30, 0.29, 0.21, 0.18, 0.14, 0.10, 0.00. These 5f orbitals are found without spin–orbit coupling, which would mix them, so the real states are combinations of them.", "The electrons with a U may settle in several states, and this is the lowest that a search found in this cell. The orbitals with a U have less symmetry than the starting structure, and the atoms were free to follow.", "Whether the band gap is direct is left open, since the calculated cell, of 40 atoms, is nearly 8 copies of a smaller one, whose bands it folds together.", "Its band edges weren't searched for again with spin–orbit coupling, so its gap with that may be too wide."]}, "run_times": {"relaxation_and_ground_state": ["The learned potential PET-OMat, first guess at the structure, which DFT may not use (20 atoms): 7 s on 4 vCPUs (Intel Xeon).", "r²SCAN+U single point, 7 runs (20 atoms): from 45 s to 3.8 min (both of those: 32 k-points, spin-polarised) on 4 vCPUs, summing to 11 min.", "r²SCAN+U single point, 26 runs (spin-polarised): from 27 s (20 atoms, 48 k-points, light settings) to 3.0 min (40 atoms, 32 k-points, light settings) on 16 vCPUs, summing to 35 min.", "r²SCAN+U search for the lowest filling of the orbitals, 3 runs (spin-polarised, light settings): from 89 s (40 atoms, 4 k-points) to 11 min (20 atoms, 2×2×2 k-mesh) on 4 vCPUs (Intel Xeon), summing to 17 min.", "r²SCAN+U relaxation, 9 runs (spin-polarised): from 2.0 min (20 atoms, 5×5×5 k-mesh, 5 steps) to 74 min (20 atoms, 5×5×5 k-mesh, 28 steps) on 16 vCPUs (Intel Xeon), summing to 2.2 h.", "r²SCAN+U single point with band energies, 3 runs (40 atoms, spin-polarised): from 75 s (16 k-points, bands at 13 k-points) to 7.9 min (90 k-points, bands at 80 k-points) on 16 vCPUs (Intel Xeon), summing to 14 min.", "r²SCAN+U+SOC single point with band energies (40 atoms, 16 k-points, bands at 13 k-points): 32 min on 16 vCPUs (Intel Xeon).", "Together these used 58 vCPU-hours."]}}